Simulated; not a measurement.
{"formula": "GdPd2O4", "space_group": "I4_1/a", "property": "magnetic moments under pressure", "method": {"name": "r²SCAN, from cells of slightly less and more volume with the shape and atoms relaxed, at 0 K", "program": "dft", "known_error": "In our tests of r²SCAN on three strongly magnetic metals, the net moment's fall with pressure was within 12% of the measured one in two of them, but three times too small in YFe₂, and in 29 crystals whose d ln m/d ln V was 1 or more, another meta-GGA found no magnetic order in half, and typically differed by a factor of two in the rest."}, "notes": ["The remaining notes are on the crystal's structure and ground state.", "Without a U, r²SCAN can turn an insulating oxide or halide with moments into a metal.", "r²SCAN can choose the wrong magnetic order in a metal."], "caution": "The crystal's structure or ground state is in some doubt; see the notes after the results.", "structure": {"origin_choice": 2, "cell": {"a": 5.789, "c": 10.089}, "sites": [["Gd", "4a", 0, 0.25, 0.125], ["Pd", "8d", 0, 0, 0.5], ["O", "16f", 0.1537, 0.0556, 0.3237]], "relaxed_in": "r²SCAN", "starting_structure": "a calculated one from the Materials Project"}, "values": {"log_moment_slope_with_log_volume": 0.02, "hydrostatic_bulk_modulus_GPa": 169}, "ground_state": {"method": "r²SCAN", "program": "dft", "energy_above_hull_meV_per_atom": 0, "magnetic_order": "antiferromagnetic", "kind_of_order_is_decided_in_this_method": false}, "notes_on_the_results": {"notes": ["With 2% less and more volume (steps of 0.02 in ln V), and the shape and atoms relaxed, in the same magnetic order, the pressure changes by +3.52 and −3.23 GPa, which is a bulk modulus of 169 GPa. Each 1% of volume changes a by 0.40% and c by 0.20%.", "The integral of the spin density's size, which is 1.01 μB per atom, changes by −0.04% when squeezed and by +0.04% when stretched, so d ln m/d ln V is 0.02.", "The remaining notes are on the crystal's structure and ground state.", "The magnetic order is undecided, since the lowest states are too close to rank with confidence."]}, "run_times": {"this_property": ["r²SCAN relaxation in a fixed cell, 5 runs (14 atoms, 576 k-points, spin-polarised): from 44 s (2 steps) to 2.0 min (4 steps) on 16 vCPUs (AMD EPYC), summing to 6.2 min."]}}